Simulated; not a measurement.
{"series": "Ions by the loss of acac from M(acac)2, in the gas", "what_changes": "the central atom, M", "about": "These values are gathered from the members' own records, and the series may have further members that aren't given here. A pair of members is compared in the methods that have both. The methods disagree on it if two put it in opposite orders, each by more than any stated margin, and it's otherwise too close to tell if one is within that margin. Signs are counted likewise. A percentage is null where the mean size is within the margin. Agreement between methods doesn't show that they're right.", "quantities": [{"quantity": "the threshold at 0 K of dissociative attachment, with the electron on what is lost, in eV", "methods_and_checks": ["A threshold is the least energy that an electron has to bring for the parts at rest, with no barrier or resonance calculated, and a negative one means that the step gives out energy. Single points in PySCF, in a triple-zeta basis with diffuse functions (quadruple zeta for CCSD(T)), on ωB97X-D3(BJ) structures, with a shared spin–orbit shift and, unless the value is vertical, zero-point energy. A member may never have been made. Each ion has the lowest form that any start reached. Other isomers weren't searched for, and may lie lower. Thresholds of attachment aren't checked against measurements."], "members": [{"member": "e⁻ + Cr(acac)2 → Cr(acac) + acac⁻", "ωB97M-V": 2.67, "PBE0-D3(BJ)": 2.63, "r²SCAN-D4": 2.71, "B2GP-PLYP-D3(BJ)": 2.71}, {"member": "e⁻ + Mo(acac)2 → Mo(acac) + acac⁻", "note": "The methods disagree on the spin of Mo(acac): the quartet is lower in PBE0-D3(BJ) and r²SCAN-D4, by up to 0.12 eV. The relaxed Mo(acac) is taken as the sextet in every method.", "ωB97M-V": 2.77, "PBE0-D3(BJ)": 2.77, "r²SCAN-D4": 2.72, "B2GP-PLYP-D3(BJ)": 2.95}, {"member": "e⁻ + Fe(acac)2 → Fe(acac) + acac⁻", "note": "The methods disagree on the spin of Fe(acac): the quartet is lower in ωB97M-V, by up to 0.03 eV. The relaxed Fe(acac) is taken as the sextet in every method.", "ωB97M-V": 2.2, "PBE0-D3(BJ)": 2.11, "r²SCAN-D4": 2.2, "B2GP-PLYP-D3(BJ)": 2.14}, {"member": "e⁻ + Ru(acac)2 → Ru(acac) + acac⁻", "note": "The quartet of Ru(acac) lies too close to its doublet to be sure of its spin.", "ωB97M-V": 1.71, "PBE0-D3(BJ)": 1.85, "r²SCAN-D4": 2.04, "B2GP-PLYP-D3(BJ)": 1.88}, {"member": "e⁻ + Co(acac)2 → Co(acac) + acac⁻", "note": "In the reference determinant of B2GP-PLYP-D3(BJ), Co(acac) is a mixture of spins (⟨S²⟩ is 2.86, against 2.00 for a pure triplet), which makes B2GP-PLYP-D3(BJ) less sure. In B2GP-PLYP-D3(BJ), Co(acac) slid away from the electronic state that it started in.", "ωB97M-V": 1.84, "PBE0-D3(BJ)": 1.92, "r²SCAN-D4": 1.81, "B2GP-PLYP-D3(BJ)": 2.33}, {"member": "e⁻ + Rh(acac)2 → Rh(acac) + acac⁻", "note": "The methods disagree on the spin of Rh(acac): the triplet is lower in B2GP-PLYP-D3(BJ), by up to 0.03 eV. The relaxed Rh(acac) is taken as the singlet in every method. In ωB97M-V, Rh(acac) is a mixture of spins (⟨S²⟩ is 0.41, against 0.00 for a pure singlet), and no energy is corrected for that.", "ωB97M-V": 1.23, "PBE0-D3(BJ)": 1.34, "r²SCAN-D4": 1.53, "B2GP-PLYP-D3(BJ)": 1.38}, {"member": "e⁻ + Ir(acac)2 → Ir(acac) + acac⁻", "ωB97M-V": 2.33, "PBE0-D3(BJ)": 2.34, "r²SCAN-D4": 2.44, "B2GP-PLYP-D3(BJ)": 2.33}, {"member": "e⁻ + Ni(acac)2 → Ni(acac) + acac⁻", "note": "The methods disagree on the spin of Ni(acac)2: the triplet is lower in B2GP-PLYP-D3(BJ), by up to 0.16 eV. The relaxed Ni(acac)2 is taken as the singlet in every method. In ωB97M-V, Ni(acac)2 is a mixture of spins (⟨S²⟩ is 0.26, against 0.00 for a pure singlet), and no energy is corrected for that.", "ωB97M-V": 1.03, "PBE0-D3(BJ)": 1.05, "r²SCAN-D4": 1.4, "B2GP-PLYP-D3(BJ)": 0.44}, {"member": "e⁻ + Pd(acac)2 → Pd(acac) + acac⁻", "ωB97M-V": 0.6, "PBE0-D3(BJ)": 0.75, "r²SCAN-D4": 1.09, "B2GP-PLYP-D3(BJ)": 0.79}, {"member": "e⁻ + Pt(acac)2 → Pt(acac) + acac⁻", "ωB97M-V": 2.03, "PBE0-D3(BJ)": 2.15, "r²SCAN-D4": 2.33, "B2GP-PLYP-D3(BJ)": 2.22}, {"member": "e⁻ + Cu(acac)2 → Cu(acac) + acac⁻", "ωB97M-V": 0.31, "PBE0-D3(BJ)": 0.48, "r²SCAN-D4": 0.75, "B2GP-PLYP-D3(BJ)": -0.18}, {"member": "e⁻ + Zn(acac)2 → Zn(acac) + acac⁻", "ωB97M-V": 1.57, "PBE0-D3(BJ)": 1.5, "r²SCAN-D4": 1.49, "B2GP-PLYP-D3(BJ)": 1.59}, {"member": "e⁻ + Al(acac)2 → Al(acac) + acac⁻", "ωB97M-V": 1.89, "PBE0-D3(BJ)": 2.09, "r²SCAN-D4": 2.42, "B2GP-PLYP-D3(BJ)": 1.99}, {"member": "e⁻ + Ga(acac)2 → Ga(acac) + acac⁻", "ωB97M-V": -0.92, "PBE0-D3(BJ)": -0.7, "r²SCAN-D4": -0.51, "B2GP-PLYP-D3(BJ)": -0.74}, {"member": "e⁻ + Sn(acac)2 → Sn(acac) + acac⁻", "ωB97M-V": 0.92, "PBE0-D3(BJ)": 0.78, "r²SCAN-D4": 0.84, "B2GP-PLYP-D3(BJ)": 0.93}], "agreement": {"margin": 0.05, "all methods": {"on_each_member's_sign": {"agree": 14, "disagree": 1}, "on_each_pair's_order": {"agree": 91, "disagree": 10, "too_close_to_tell": 4}}, "PBE0-D3(BJ) against ωB97M-V": {"on_each_member's_sign": {"agree": 15, "disagree": 0}, "on_each_pair's_order": {"agree": 101, "disagree": 0, "too_close_to_tell": 4}, "mean_difference": 0.0587, "mean_absolute_difference_as_percent_of_the_mean_size": 6.5, "mean_absolute_difference_in_changes_between_members_as_percent_of_their_mean_size": 11.9}, "r²SCAN-D4 against ωB97M-V": {"on_each_member's_sign": {"agree": 15, "disagree": 0}, "on_each_pair's_order": {"agree": 96, "disagree": 5, "too_close_to_tell": 4}, "mean_difference": 0.205, "mean_absolute_difference_as_percent_of_the_mean_size": 14.8, "mean_absolute_difference_in_changes_between_members_as_percent_of_their_mean_size": 23.6}, "B2GP-PLYP-D3(BJ) against ωB97M-V": {"on_each_member's_sign": {"agree": 14, "disagree": 1}, "on_each_pair's_order": {"agree": 98, "disagree": 5, "too_close_to_tell": 2}, "mean_difference": 0.0387, "mean_absolute_difference_as_percent_of_the_mean_size": 11.9, "mean_absolute_difference_in_changes_between_members_as_percent_of_their_mean_size": 24.9}}}, {"quantity": "the threshold at 0 K of dissociative ionisation, in eV", "methods_and_checks": ["A threshold is the least energy that an electron has to bring for the parts at rest, with no barrier or resonance calculated, and a negative one means that the step gives out energy. Single points in PySCF, in a triple-zeta basis with diffuse functions (quadruple zeta for CCSD(T)), on ωB97X-D3(BJ) structures, with a shared spin–orbit shift and, unless the value is vertical, zero-point energy. A member may never have been made. Each ion has the lowest form that any start reached. Other isomers weren't searched for, and may lie lower. The check that follows covers only the members that are marked as within it. On 16 measured thresholds of dissociative ionisation (of halomethanes, three hydrides and three carbonyls), ωB97M-V is off by a mean of 0.25 eV (2.1%), which passes the limit of 3% that was set beforehand, as do its trends."], "members": [{"member": "e⁻ + Cr(acac)2 → Cr(acac)⁺ + acac + 2 e⁻", "ωB97M-V": 10.94, "PBE0-D3(BJ)": 10.86, "r²SCAN-D4": 10.92, "B2GP-PLYP-D3(BJ)": 11.11}, {"member": "e⁻ + Mo(acac)2 → Mo(acac)⁺ + acac + 2 e⁻", "ωB97M-V": 10.79, "PBE0-D3(BJ)": 10.76, "r²SCAN-D4": 10.78, "B2GP-PLYP-D3(BJ)": 11.0}, {"member": "e⁻ + Fe(acac)2 → Fe(acac)⁺ + acac + 2 e⁻", "ωB97M-V": 10.98, "PBE0-D3(BJ)": 10.97, "r²SCAN-D4": 11.1, "B2GP-PLYP-D3(BJ)": 11.16}, {"member": "e⁻ + Ru(acac)2 → Ru(acac)⁺ + acac + 2 e⁻", "ωB97M-V": 10.96, "PBE0-D3(BJ)": 10.93, "r²SCAN-D4": 11.12, "B2GP-PLYP-D3(BJ)": 11.18}, {"member": "e⁻ + Co(acac)2 → Co(acac)⁺ + acac + 2 e⁻", "ωB97M-V": 11.13, "PBE0-D3(BJ)": 11.05, "r²SCAN-D4": 11.13, "B2GP-PLYP-D3(BJ)": 11.29}, {"member": "e⁻ + Rh(acac)2 → Rh(acac)⁺ + acac + 2 e⁻", "ωB97M-V": 10.92, "PBE0-D3(BJ)": 10.85, "r²SCAN-D4": 10.96, "B2GP-PLYP-D3(BJ)": 11.07}, {"member": "e⁻ + Ir(acac)2 → Ir(acac)⁺ + acac + 2 e⁻", "ωB97M-V": 11.79, "PBE0-D3(BJ)": 11.81, "r²SCAN-D4": 12.0, "B2GP-PLYP-D3(BJ)": 12.08}, {"member": "e⁻ + Ni(acac)2 → Ni(acac)⁺ + acac + 2 e⁻", "note": "The methods disagree on the spin of Ni(acac)2: the triplet is lower in B2GP-PLYP-D3(BJ), by up to 0.16 eV. The relaxed Ni(acac)2 is taken as the singlet in every method. In ωB97M-V, Ni(acac)2 is a mixture of spins (⟨S²⟩ is 0.26, against 0.00 for a pure singlet), and no energy is corrected for that.", "ωB97M-V": 10.98, "PBE0-D3(BJ)": 10.87, "r²SCAN-D4": 11.21, "B2GP-PLYP-D3(BJ)": 10.96}, {"member": "e⁻ + Pd(acac)2 → Pd(acac)⁺ + acac + 2 e⁻", "ωB97M-V": 10.97, "PBE0-D3(BJ)": 10.91, "r²SCAN-D4": 11.03, "B2GP-PLYP-D3(BJ)": 11.12}, {"member": "e⁻ + Pt(acac)2 → Pt(acac)⁺ + acac + 2 e⁻", "ωB97M-V": 11.8, "PBE0-D3(BJ)": 11.77, "r²SCAN-D4": 11.86, "B2GP-PLYP-D3(BJ)": 12.02}, {"member": "e⁻ + Cu(acac)2 → Cu(acac)⁺ + acac + 2 e⁻", "ωB97M-V": 10.76, "PBE0-D3(BJ)": 10.65, "r²SCAN-D4": 10.72, "B2GP-PLYP-D3(BJ)": 11.03}, {"member": "e⁻ + Zn(acac)2 → Zn(acac)⁺ + acac + 2 e⁻", "ωB97M-V": 11.05, "PBE0-D3(BJ)": 11.01, "r²SCAN-D4": 11.12, "B2GP-PLYP-D3(BJ)": 11.19}, {"member": "e⁻ + Al(acac)2 → Al(acac)⁺ + acac + 2 e⁻", "ωB97M-V": 11.5, "PBE0-D3(BJ)": 11.45, "r²SCAN-D4": 11.64, "B2GP-PLYP-D3(BJ)": 11.49}, {"member": "e⁻ + Ga(acac)2 → Ga(acac)⁺ + acac + 2 e⁻", "ωB97M-V": 9.78, "PBE0-D3(BJ)": 9.81, "r²SCAN-D4": 9.96, "B2GP-PLYP-D3(BJ)": 9.92}, {"member": "e⁻ + Sn(acac)2 → Sn(acac)⁺ + acac + 2 e⁻", "ωB97M-V": 9.23, "PBE0-D3(BJ)": 9.09, "r²SCAN-D4": 9.22, "B2GP-PLYP-D3(BJ)": 9.3}], "agreement": {"margin": 0.05, "all methods": {"on_each_member's_sign": {"agree": 15, "disagree": 0}, "on_each_pair's_order": {"agree": 79, "disagree": 8, "too_close_to_tell": 18}}, "PBE0-D3(BJ) against ωB97M-V": {"on_each_member's_sign": {"agree": 15, "disagree": 0}, "on_each_pair's_order": {"agree": 87, "disagree": 0, "too_close_to_tell": 18}, "mean_difference": -0.0527, "mean_absolute_difference_as_percent_of_the_mean_size": 0.5, "mean_absolute_difference_in_changes_between_members_as_percent_of_their_mean_size": 8.2}, "r²SCAN-D4 against ωB97M-V": {"on_each_member's_sign": {"agree": 15, "disagree": 0}, "on_each_pair's_order": {"agree": 83, "disagree": 2, "too_close_to_tell": 20}, "mean_difference": 0.0793, "mean_absolute_difference_as_percent_of_the_mean_size": 0.8, "mean_absolute_difference_in_changes_between_members_as_percent_of_their_mean_size": 15.4}, "B2GP-PLYP-D3(BJ) against ωB97M-V": {"on_each_member's_sign": {"agree": 15, "disagree": 0}, "on_each_pair's_order": {"agree": 84, "disagree": 2, "too_close_to_tell": 19}, "mean_difference": 0.156, "mean_absolute_difference_as_percent_of_the_mean_size": 1.5, "mean_absolute_difference_in_changes_between_members_as_percent_of_their_mean_size": 14.6}}}, {"quantity": "the threshold at 0 K of dissociative attachment, with the electron on what remains, in eV", "methods_and_checks": ["A threshold is the least energy that an electron has to bring for the parts at rest, with no barrier or resonance calculated, and a negative one means that the step gives out energy. Single points in PySCF, in a triple-zeta basis with diffuse functions (quadruple zeta for CCSD(T)), on ωB97X-D3(BJ) structures, with a shared spin–orbit shift and, unless the value is vertical, zero-point energy. A member may never have been made. Each ion has the lowest form that any start reached. Other isomers weren't searched for, and may lie lower. Thresholds of attachment aren't checked against measurements."], "members": [{"member": "e⁻ + Cr(acac)2 → Cr(acac)⁻ + acac", "ωB97M-V": 4.94, "PBE0-D3(BJ)": 4.75, "r²SCAN-D4": 4.67, "B2GP-PLYP-D3(BJ)": 5.07}, {"member": "e⁻ + Mo(acac)2 → Mo(acac)⁻ + acac", "note": "The methods disagree on the spin of Mo(acac)⁻: the septet is lower in ωB97M-V, by up to 0.02 eV. The relaxed Mo(acac)⁻ is taken as the quintet in every method. The triplet of Mo(acac)⁻ lies too close to its quintet to be sure of its spin. Its own record has more doubts.", "ωB97M-V": 4.78, "PBE0-D3(BJ)": 4.56, "r²SCAN-D4": 4.47, "B2GP-PLYP-D3(BJ)": 5.03}, {"member": "e⁻ + Fe(acac)2 → Fe(acac)⁻ + acac", "ωB97M-V": 4.26, "PBE0-D3(BJ)": 4.3, "r²SCAN-D4": 4.18, "B2GP-PLYP-D3(BJ)": 4.5}, {"member": "e⁻ + Ru(acac)2 → Ru(acac)⁻ + acac", "ωB97M-V": 3.88, "PBE0-D3(BJ)": 3.84, "r²SCAN-D4": 3.94, "B2GP-PLYP-D3(BJ)": 4.0}, {"member": "e⁻ + Co(acac)2 → Co(acac)⁻ + acac", "ωB97M-V": 4.2, "PBE0-D3(BJ)": 4.14, "r²SCAN-D4": 3.92, "B2GP-PLYP-D3(BJ)": 4.54}, {"member": "e⁻ + Rh(acac)2 → Rh(acac)⁻ + acac", "note": "The methods disagree on the spin of Rh(acac)⁻: the quartet is lower in B2GP-PLYP-D3(BJ), by up to 0.12 eV. The relaxed Rh(acac)⁻ is taken as the doublet in every method. In ωB97M-V, Rh(acac)⁻ is a mixture of spins (⟨S²⟩ is 1.20, against 0.75 for a pure doublet), and no energy is corrected for that.", "ωB97M-V": 3.4, "PBE0-D3(BJ)": 3.4, "r²SCAN-D4": 3.48, "B2GP-PLYP-D3(BJ)": 3.67}, {"member": "e⁻ + Ir(acac)2 → Ir(acac)⁻ + acac", "note": "The doublet of Ir(acac)⁻ lies too close to its quartet to be sure of its spin.", "ωB97M-V": 4.32, "PBE0-D3(BJ)": 4.36, "r²SCAN-D4": 4.41, "B2GP-PLYP-D3(BJ)": 4.51}, {"member": "e⁻ + Ni(acac)2 → Ni(acac)⁻ + acac", "note": "The methods disagree on the spin of Ni(acac)2: the triplet is lower in B2GP-PLYP-D3(BJ), by up to 0.16 eV. The relaxed Ni(acac)2 is taken as the singlet in every method. In ωB97M-V, Ni(acac)2 is a mixture of spins (⟨S²⟩ is 0.26, against 0.00 for a pure singlet), and no energy is corrected for that.", "ωB97M-V": 3.51, "PBE0-D3(BJ)": 3.38, "r²SCAN-D4": 3.6, "B2GP-PLYP-D3(BJ)": 2.98}, {"member": "e⁻ + Pd(acac)2 → Pd(acac)⁻ + acac", "ωB97M-V": 2.49, "PBE0-D3(BJ)": 2.75, "r²SCAN-D4": 3.19, "B2GP-PLYP-D3(BJ)": 2.67}, {"member": "e⁻ + Pt(acac)2 → Pt(acac)⁻ + acac", "ωB97M-V": 3.65, "PBE0-D3(BJ)": 3.69, "r²SCAN-D4": 3.7, "B2GP-PLYP-D3(BJ)": 3.85}, {"member": "e⁻ + Cu(acac)2 → Cu(acac)⁻ + acac", "ωB97M-V": 2.73, "PBE0-D3(BJ)": 2.76, "r²SCAN-D4": 2.95, "B2GP-PLYP-D3(BJ)": 2.36}, {"member": "e⁻ + Zn(acac)2 → Zn(acac)⁻ + acac", "ωB97M-V": 2.9, "PBE0-D3(BJ)": 2.88, "r²SCAN-D4": 2.95, "B2GP-PLYP-D3(BJ)": 3.08}, {"member": "e⁻ + Al(acac)2 → Al(acac)⁻ + acac", "ωB97M-V": 4.01, "PBE0-D3(BJ)": 4.04, "r²SCAN-D4": 4.3, "B2GP-PLYP-D3(BJ)": 4.22}, {"member": "e⁻ + Ga(acac)2 → Ga(acac)⁻ + acac", "ωB97M-V": 1.62, "PBE0-D3(BJ)": 1.69, "r²SCAN-D4": 1.82, "B2GP-PLYP-D3(BJ)": 1.91}, {"member": "e⁻ + Sn(acac)2 → Sn(acac)⁻ + acac", "note": "The singlet of Sn(acac)⁻ lies too close to its triplet to be sure of its spin.", "ωB97M-V": 3.22, "PBE0-D3(BJ)": 2.92, "r²SCAN-D4": 2.92, "B2GP-PLYP-D3(BJ)": 3.37}], "agreement": {"margin": 0.05, "all methods": {"on_each_member's_sign": {"agree": 15, "disagree": 0}, "on_each_pair's_order": {"agree": 89, "disagree": 8, "too_close_to_tell": 8}}, "PBE0-D3(BJ) against ωB97M-V": {"on_each_member's_sign": {"agree": 15, "disagree": 0}, "on_each_pair's_order": {"agree": 102, "disagree": 0, "too_close_to_tell": 3}, "mean_difference": -0.03, "mean_absolute_difference_as_percent_of_the_mean_size": 2.7, "mean_absolute_difference_in_changes_between_members_as_percent_of_their_mean_size": 14.5}, "r²SCAN-D4 against ωB97M-V": {"on_each_member's_sign": {"agree": 15, "disagree": 0}, "on_each_pair's_order": {"agree": 96, "disagree": 5, "too_close_to_tell": 4}, "mean_difference": 0.0393, "mean_absolute_difference_as_percent_of_the_mean_size": 5.7, "mean_absolute_difference_in_changes_between_members_as_percent_of_their_mean_size": 28.4}, "B2GP-PLYP-D3(BJ) against ωB97M-V": {"on_each_member's_sign": {"agree": 15, "disagree": 0}, "on_each_pair's_order": {"agree": 97, "disagree": 4, "too_close_to_tell": 4}, "mean_difference": 0.123, "mean_absolute_difference_as_percent_of_the_mean_size": 6.8, "mean_absolute_difference_in_changes_between_members_as_percent_of_their_mean_size": 21.2}}}]}